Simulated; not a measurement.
{"formula": "Co5CrO12", "space_group": "P-1", "property": "band gap and magnetic moments under pressure", "method": {"name": "r²SCAN+U+rVV10 (U = 2.3 eV on Co and 1 eV on Cr), from cells of slightly less and more volume with the shape and atoms relaxed, at 0 K", "program": "dft", "known_error": "In our tests of r²SCAN on nine mostly stiff crystals without moments, the gap's dE/d ln V was on average 1.0 eV from the measured one and its dE/dP 7 meV per GPa, though a soft crystal's error per GPa can be many times that, and those tests say nothing of a magnet's slopes."}, "notes": ["Its molecules, chains or layers are only weakly bound to one another, so the modulus, and any slope per GPa, is rough.", "The remaining notes are on the crystal's structure and ground state.", "In our tests on oxides, the gap in r²SCAN with a U missed measured ones by 0.5 eV on average, and was about as often too wide as too narrow.", "r²SCAN+U+rVV10 can choose the wrong magnetic order, or give one to a crystal that really has none.", "With a U, an order of the d orbitals can distort a crystal far more than it really does."], "caution": "Some of these results are doubtful; see the notes after them.", "structure": {"cell": {"a": 4.851, "b": 4.851, "c": 8.863, "alpha": 84.59, "beta": 79.83, "gamma": 61.06}, "sites": [["Co", "1a", 0, 0, 0], ["Co", "2i", 0.1665, 0.6665, 0.5], ["Co", "2i", 0.3333, 0.3334, 0.0001], ["Cr", "1f", 0.5, 0, 0.5], ["O", "2i", 0.0341, 0.668, 0.894], ["O", "2i", 0.1241, 0.3394, 0.6095], ["O", "2i", 0.1961, 0.0064, 0.3917], ["O", "2i", 0.2995, 0.6654, 0.106], ["O", "2i", 0.3674, 0.0015, 0.8936], ["O", "2i", 0.4703, 0.66, 0.6083]], "relaxed_in": "r²SCAN+U+rVV10 (U = 2.3 eV on Co and 1 eV on Cr)", "starting_structure": "a calculated one from the Alexandria database"}, "values": {"gap_slope_with_pressure_meV_per_GPa": -3.6, "gap_slope_with_log_volume_eV": 0.17, "least_direct_gap_slope_with_log_volume_eV": null, "log_moment_slope_with_log_volume": 0.2, "hydrostatic_bulk_modulus_GPa": 46.0}, "ground_state": {"method": "r²SCAN+U+rVV10", "program": "dft", "energy_above_hull_meV_per_atom": 224, "band_gap_eV": 0.97, "magnetic_order": "antiferromagnetic", "kind_of_order_is_decided_in_this_method": false}, "notes_on_the_results": {"notes": ["With 2% less and more volume (steps of 0.02 in ln V), and the shape and atoms relaxed, in the same magnetic order, the pressure changes by +1.04 and −0.80 GPa, which is a bulk modulus of 46.0 GPa. Each 1% of volume changes a by 0.07%, b by 0.07% and c by 0.86%, and the angles too.", "The r²SCAN+U+rVV10 gap changes by −4 meV when squeezed and by +3 meV when stretched, so dE/d ln V is 0.17 eV and dE/dP is −3.6 meV per GPa.", "The least direct gap is given no slope, since the cell folds the bands of a smaller one.", "The integral of the spin density's size, which is 0.49 μB per atom, changes by −0.41% when squeezed and by +0.39% when stretched, so d ln m/d ln V is 0.20.", "A slope of under 1 eV in the volume is within the method's error, so even its sign is unsure.", "The remaining notes are on the crystal's structure and ground state.", "The crystal's relaxation began in space group C2/m with 18 atoms in the primitive cell, and didn't keep that symmetry.", "The magnetic order is undecided, since the lowest states are too close to rank with confidence.", "In rougher runs, whose k-points may differ, another magnetic order lies only 0.3 meV per Co or Cr atom below the one that is given, and has a gap in r²SCAN+U+rVV10 that is about 0.3 eV narrower."]}, "run_times": {"this_property": ["r²SCAN+U+rVV10 relaxation in a fixed cell, 9 runs (36 atoms, 112 k-points, spin-polarised): from 65 s (1 step) to 3.1 min (5 steps) on 16 vCPUs (AMD EPYC), summing to 19 min.", "r²SCAN+U+rVV10 single point with band energies, 3 runs (36 atoms, 112 k-points, bands at 78 k-points, spin-polarised): 67 to 88 s each on 16 vCPUs (AMD EPYC), summing to 3.8 min.", "Together these used 6.0 vCPU-hours."]}}